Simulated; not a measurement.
{"material": "amorphous Bi₅₃Pb₃₃Ta₁₄ oxide", "family": "optical oxide films and glasses", "design": {"base": "Bi", "second": "Pb", "second_percent": 33, "third": "Ta", "third_percent": 14, "fourth": null, "fourth_percent": 0}, "nominal_atomic_percent": {"Bi": 21.41, "O": 59.6, "Pb": 13.33, "Ta": 5.66}, "method": "One cell of this glass, which learned potentials quenched from the melt and DFT then relaxed. One cell's values scatter about the glass's. Springs kept the hot anions from pairing. So fast a quench leaves more disorder than a real glass has, and the composition may really crystallise or unmix. VASP then calculated the cells in r²SCAN+rVV10 at one k-point, without spin. A cell counts as relaxed if no force is over 0.15 eV/Å. A learned potential proposes how the ions follow a strain or a field, and directions in which it slides are pinned. That can leave one cell's modulus a fifth too high. The moduli are Voigt's averages, an upper bound. Neighbours are counted within 1.32 times the cation's usual distance to its three nearest anions, and their means are over the cations. The mean bond length averages each kind of bond's median. The formation energy is from the elements' crystals and molecules, whose runs had their own cutoff and k-meshes, with no correction. The electrons' responses are plain r²SCAN's. ε∞ and the Born charges are from our DFT code, by perturbation theory on a 3×3×3 mesh, and the ions' part of κ from its r²SCAN+rVV10 forces at one k-point. For the charges and the ions' part, our DFT code first relaxed each cell's atoms and volume again, in r²SCAN+rVV10. ε∞, the other values and any relaxed structure shown are of the cells as VASP had relaxed them. The spectrum is VASP's, of independent electrons on a 2×2×2 mesh, with the empty bands raised by HSE06's shift. Tauc's line is fitted where α is 30,000 to 200,000 per cm, and no gap is given where it ends well below the cells' lowest transitions. The index is at 633 nm, from our DFT code's ε∞, with that spectrum's dispersion.", "check_against_measurements": {"summary": "Against measurements on dense films and bulk glasses of oxides and oxynitrides, this method's mean error, and its root-mean-square error in a change, were: density 1% low and 5% (45 cases); Young's modulus 18% low and 21% (29 cases); index 1% high and 3% (34 cases); dielectric constant κ 3% low and 37% (76 cases); Tauc gap 13% low and 23% (31 cases, and 1 with no value). Over amorphous materials of all sorts, they were 1% high and 2% for 50 bond lengths, and 1% high and 13% for 53 coordination numbers. No formation energy or thermal conductivity was compared. Those cases had ε∞, the Born charges and the forces from VASP, so the index and κ with our DFT code's haven't been compared with measurements.", "properties": {"density": {"bar": "met", "least_change_taken_as_resolved": "12%"}, "Young's modulus": {"bar": "missed, with an error in a change of 21% (23% among films), against a bar of 11% and 64% for predicting no change", "least_change_taken_as_resolved": "26%"}, "refractive index": {"bar": "missed, with an error in a change of 4.1% among films, against a bar of 3.5% and 19% for predicting no change", "least_change_taken_as_resolved": "7%"}, "dielectric constant κ": {"bar": "missed, with an error in a change of 37% (45% among films), against a bar of 15% and 90% for predicting no change", "least_change_taken_as_resolved": "57%"}, "Tauc gap": {"bar": "missed, with an error in a change of 23%, against a bar of 9% and 39% for predicting no change", "least_change_taken_as_resolved": "26%"}, "mean bond length": {"bar": "missed, with an error in a change of 2.7% among films, against a bar of 2% and 22% for predicting no change", "least_change_taken_as_resolved": "4%"}, "mean coordination number": {"bar": "missed, with an error in a change of 13% (15% among films), against a bar of 10% and 69% for predicting no change", "least_change_taken_as_resolved": "17%"}}}, "atoms_in_the_cell": {"Bi": 21, "O": 58, "Pb": 14, "Ta": 5}, "density_g_per_cm3": 8.045, "youngs_modulus_gpa": null, "mean_coordination": 4.8, "mean_bond_length_angstrom": 2.254, "formation_energy_ev_per_atom": -1.571, "static_dielectric_constant": 22.813, "refractive_index": 2.298, "tauc_gap_ev": 3.072, "bulk_modulus_gpa": null, "shear_modulus_gpa": null, "electronic_dielectric_constant": 4.887, "hse06_gap_between_levels_at_gamma_ev": 3.216, "failures": [], "structure_from_the_learned_potential": {"cubic_cell_side_angstrom": 12.576, "positions_angstrom": {"Bi": [[4.291, 12.438, 10.203], [10.642, 6.785, 11.025], [2.266, 8.81, 3.233], [11.481, 3.883, 0.332], [6.071, 3.244, 11.671], [1.085, 9.802, 6.755], [5.443, 9.045, 1.419], [0.609, 6.771, 5.307], [2.866, 0.376, 7.202], [5.124, 7.378, 5.263], [11.36, 10.232, 3.507], [9.843, 10.008, 7.514], [5.968, 10.468, 7.773], [6.948, 4.232, 5.959], [10.239, 4.454, 4.966], [4.95, 5.466, 2.237], [8.644, 7.397, 3.43], [7.057, 7.192, 8.352], [5.61, 0.351, 0.942], [1.987, 6.458, 0.332], [5.718, 0.89, 5.003]], "O": [[9.844, 2.484, 0.762], [3.02, 10.75, 3.826], [0.223, 2.577, 4.965], [5.768, 5.825, 6.691], [4.209, 7.927, 2.999], [10.379, 0.905, 7.881], [7.753, 9.374, 8.511], [9.925, 10.961, 9.355], [11.85, 5.996, 9.49], [5.419, 6.96, 0.811], [6.155, 6.039, 3.861], [0.152, 2.957, 8.153], [8.981, 5.575, 6.24], [2.5, 2.578, 6.614], [5.319, 2.946, 4.871], [10.119, 4.9, 11.719], [9.46, 9.27, 4.145], [6.287, 8.946, 11.959], [0.684, 7.951, 7.623], [3.31, 0.85, 4.538], [3.6, 12.272, 1.535], [12.427, 6.313, 0.393], [11.951, 10.823, 7.488], [7.241, 8.935, 2.451], [8.043, 2.665, 10.473], [2.368, 8.092, 5.183], [11.973, 8.696, 2.253], [2.912, 1.162, 9.157], [6.279, 11.446, 9.685], [2.462, 4.461, 0.411], [2.256, 6.906, 10.883], [8.9, 11.556, 6.454], [10.62, 0.475, 4.658], [6.574, 3.372, 7.844], [1.808, 5.047, 5.989], [11.159, 4.769, 2.169], [12.542, 9.343, 4.991], [9.142, 6.808, 9.465], [7.268, 1.94, 0.268], [5.988, 6.718, 10.175], [5.477, 1.705, 10.04], [10.856, 6.626, 4.069], [9.827, 2.784, 6.277], [3.889, 11.277, 8.439], [2.0, 1.775, 2.412], [6.81, 8.659, 5.492], [6.453, 4.372, 1.226], [0.851, 6.57, 3.094], [4.844, 1.131, 7.144], [9.782, 7.217, 1.651], [6.189, 1.177, 2.733], [7.779, 1.31, 5.541], [10.729, 1.842, 10.696], [11.767, 4.832, 6.367], [5.199, 8.554, 8.262], [0.677, 12.088, 3.151], [8.788, 12.501, 11.691], [4.573, 2.053, 0.198]], "Pb": [[8.161, 10.447, 10.772], [7.276, 6.908, 12.029], [10.541, 6.739, 7.595], [12.062, 1.478, 3.14], [7.533, 10.4, 4.346], [7.778, 2.881, 2.298], [1.425, 6.171, 8.947], [10.552, 3.178, 8.689], [2.286, 2.27, 0.242], [4.286, 3.146, 8.316], [11.677, 12.344, 9.285], [7.276, 1.401, 8.648], [4.443, 8.354, 10.44], [3.06, 3.146, 4.267]], "Ta": [[11.6, 6.733, 2.262], [2.542, 12.465, 3.093], [9.556, 0.866, 6.104], [9.162, 1.704, 11.696], [0.766, 3.49, 6.485]]}}, "structure_relaxed_by_dft": {"cubic_cell_side_angstrom": 12.348, "positions_angstrom": {"Bi": [[4.186, 12.104, 10.081], [10.504, 6.697, 11.046], [2.11, 8.584, 3.173], [11.461, 3.7, 0.246], [6.001, 3.256, 11.513], [1.142, 9.646, 6.53], [5.124, 8.879, 1.414], [0.511, 6.638, 5.179], [2.735, 0.377, 7.094], [4.965, 7.283, 5.291], [11.111, 10.058, 3.266], [9.754, 9.903, 7.257], [5.898, 10.302, 7.554], [6.728, 4.053, 5.823], [10.104, 4.334, 4.754], [4.816, 5.321, 2.265], [8.224, 7.128, 3.79], [6.991, 6.991, 8.189], [5.66, 0.27, 0.903], [2.139, 6.406, 0.327], [5.471, 0.786, 4.882]], "O": [[9.805, 2.321, 0.83], [2.987, 10.568, 3.941], [0.067, 2.544, 5.013], [5.455, 5.631, 6.592], [4.04, 7.544, 3.019], [10.253, 1.07, 7.658], [7.652, 9.155, 8.286], [9.838, 10.827, 9.14], [11.707, 5.96, 9.356], [5.108, 6.789, 0.725], [6.11, 5.924, 3.878], [0.134, 3.043, 8.255], [8.617, 5.693, 5.523], [2.391, 2.548, 6.618], [5.129, 2.861, 4.612], [10.05, 4.67, 11.401], [9.325, 9.131, 4.158], [6.095, 8.89, 11.806], [0.436, 7.866, 7.466], [3.061, 0.868, 4.55], [3.643, 11.969, 1.578], [0.02, 6.017, 0.26], [11.774, 10.824, 7.093], [6.936, 8.803, 2.41], [7.96, 2.591, 10.327], [2.302, 7.924, 5.197], [11.809, 8.506, 2.046], [2.801, 1.094, 9.097], [6.2, 11.183, 9.504], [2.841, 4.441, 0.384], [2.409, 6.894, 10.644], [8.657, 11.454, 6.352], [10.202, 0.684, 4.449], [6.388, 3.363, 7.835], [1.72, 4.999, 6.037], [11.236, 4.522, 2.167], [0.075, 9.2, 4.697], [8.957, 6.74, 9.484], [7.229, 1.921, 0.327], [5.882, 6.672, 9.986], [5.359, 1.611, 9.976], [10.662, 6.494, 3.864], [9.256, 2.95, 6.196], [3.815, 10.984, 8.268], [1.997, 1.763, 2.344], [6.978, 8.272, 5.267], [6.446, 4.35, 1.224], [1.005, 6.5, 3.005], [4.733, 1.116, 7.052], [9.817, 6.818, 1.131], [6.308, 0.991, 2.73], [7.42, 1.335, 5.555], [10.597, 1.747, 10.517], [11.426, 4.783, 6.379], [5.124, 8.32, 7.831], [0.621, 11.793, 2.962], [8.622, 12.156, 11.598], [4.597, 2.035, 0.352]], "Pb": [[8.113, 10.127, 10.548], [7.12, 6.83, 11.914], [10.454, 6.697, 7.629], [11.83, 1.54, 3.027], [7.415, 10.251, 4.163], [7.715, 2.839, 2.362], [1.482, 6.114, 8.741], [10.254, 3.298, 8.745], [2.373, 2.266, 0.191], [4.138, 3.145, 8.335], [11.579, 12.265, 9.027], [7.09, 1.341, 8.493], [4.355, 8.321, 10.145], [2.863, 3.152, 4.17]], "Ta": [[11.373, 6.548, 2.084], [2.476, 12.174, 3.058], [9.261, 0.985, 5.997], [9.028, 1.581, 11.563], [0.668, 3.462, 6.529]]}}, "notes_on_the_results": {"why_null": "Values of youngs_modulus_gpa, bulk_modulus_gpa and shear_modulus_gpa that aren't known to be sound are left out."}, "run_times": ["r²SCAN response to a field in our DFT code, 8 runs (98 to 104 atoms): 49 to 70 s each on one H100.", "r²SCAN+rVV10 relaxation in our DFT code, 4 runs (98 to 104 atoms): 122 to 326 s each on 8 vCPUs (AMD EPYC).", "r²SCAN+rVV10 force constants in our DFT code, along moves proposed by the learned potential PET-MAD-S 1.6, 4 runs (98 to 104 atoms): 217 to 427 s each on 8 vCPUs (AMD EPYC, Intel Xeon)."]}